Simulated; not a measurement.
{"formula": "SmScO3", "space_group": "Pnma", "property": "phonon spectrum", "method": {"name": "harmonic phonons by finite displacements in r²SCAN", "program": "Our DFT code for the forces and phonopy 4.13 for the interpolation, with our own scripts for the force constants and sums", "known_error": "In our tests of r²SCAN on insulators without moments, the highest optical frequency at Γ, without any longitudinal shift, was typically 1.3% from the measured one (91 crystals) and the entropy at 298 K 1.2% (62), with nine in ten within about 6 and 4%, but one soft polar mode was 30% too low."}, "notes": ["The force constants are from frozen waves at 8 distinct wavevectors, on a superlattice that is at least 11 Å across.", "The LO–TO splitting is from Born charges and ε∞ found by perturbation theory in our DFT code with r²SCAN.", "The optical frequencies at Γ are without the shift of the longitudinal modes.", "The sums over the modes are given whether or not the crystal survives to each temperature, and leave out anharmonicity and thermal expansion.", "The sums also lack the part of the 4f electrons that are held in the core.", "An instability between the calculated wavevectors could be missed, as could a weak one to a uniform strain.", "The Debye temperature is that of a Debye spectrum with the same mean frequency, and can lie far from the usual one, which rests on the sound waves.", "The dispersion's lines are in the reciprocal axes of the conventional cell, and run from Γ up to the wave that doubles the primitive cell. A point with * is interpolated, which is least sure for the lowest branches, and can make a real mode imaginary. At ζ = 0 the longitudinal modes have their shift for that direction.", "Wavevectors q are in the reciprocal axes of the conventional cell.", "Our tests of these vibrations against measurement had no crystal with a partly filled 4f shell in the core.", "The remaining notes are on the crystal's structure and ground state.", "Sm is calculated as trivalent, with its 4f electrons held in the core, so their moment and levels are left out. Its PAW file is pslibrary's, regenerated with an added f projector that was set by agreement with VASP.", "Sm's empty 4f level may really lie below the conduction band, and narrow the gap.", "The gap in r²SCAN is usually too narrow, unless a real 4f level lies inside it."], "caution": "The crystal's structure or ground state is in some doubt; see the notes after the results.", "structure": {"cell": {"a": 5.774, "b": 7.966, "c": 5.513}, "sites": [["Sm", "4c", 0.0603, 0.25, 0.4825], ["Sc", "4a", 0, 0, 0], ["O", "4c", 0.4542, 0.25, 0.6167], ["O", "8d", 0.1971, 0.5612, 0.6952]], "relaxed_in": "r²SCAN", "starting_structure": "a measured one from the Crystallography Open Database"}, "values": {"has_imaginary_modes": false, "highest_frequency_cm-1": 676, "optical_frequencies_at_gamma_cm-1": [88, 102, 114, 114, 116, 117, 129, 129, 139, 159, 163, 169, 191, 198, 216, 229, 241, 243, 251, 284, 287, 291, 293, 297, 299, 319, 331, 332, 339, 341, 347, 360, 371, 374, 375, 379, 409, 414, 431, 443, 445, 448, 454, 465, 473, 479, 483, 483, 488, 494, 495, 525, 526, 550, 613, 656, 667], "highest_longitudinal_frequency_at_gamma_cm-1": 676, "frequencies_at_zone_boundary_cm-1": {"q = (1/2, 0, 1/2)": [64, 64, 78, 78, 100, 100, 108, 108, 110, 110, 162, 162, 175, 175, 209, 209, 223, 223, 235, 235, 237, 237, 255, 255, 256, 256, 308, 308, 322, 322, 332, 332, 353, 353, 386, 386, 387, 387, 407, 407, 410, 410, 421, 421, 450, 450, 473, 473, 488, 488, 492, 492, 517, 517, 568, 568, 634, 634, 647, 647], "q = (0, 1/2, 0)": [71, 71, 78, 78, 86, 86, 111, 111, 129, 129, 138, 138, 159, 159, 191, 191, 219, 219, 230, 230, 261, 261, 273, 273, 296, 296, 302, 302, 325, 325, 330, 330, 361, 361, 361, 361, 382, 382, 391, 391, 435, 435, 446, 446, 465, 465, 474, 474, 491, 491, 497, 497, 510, 510, 518, 518, 636, 636, 664, 664], "q = (1/2, 1/2, 0)": [73, 73, 73, 73, 100, 100, 100, 100, 127, 127, 127, 127, 199, 199, 199, 199, 236, 236, 236, 236, 267, 267, 267, 267, 294, 294, 294, 294, 332, 332, 332, 332, 354, 354, 354, 354, 396, 396, 396, 396, 420, 420, 420, 420, 472, 472, 472, 472, 492, 492, 492, 492, 521, 521, 521, 521, 660, 660, 660, 660], "q = (0, 0, 1/2)": [82, 82, 85, 85, 90, 90, 97, 97, 116, 116, 143, 143, 166, 166, 192, 192, 227, 227, 234, 234, 252, 252, 278, 278, 280, 280, 308, 308, 326, 326, 337, 337, 354, 354, 366, 366, 371, 371, 407, 407, 411, 411, 426, 426, 457, 457, 471, 471, 478, 478, 486, 486, 532, 532, 551, 551, 654, 654, 656, 656], "q = (1/2, 0, 0)": [82, 82, 86, 86, 98, 98, 106, 106, 120, 120, 132, 132, 164, 164, 217, 217, 218, 218, 247, 247, 253, 253, 268, 268, 293, 293, 303, 303, 314, 314, 340, 340, 360, 360, 363, 363, 382, 382, 405, 405, 416, 416, 424, 424, 471, 471, 473, 473, 486, 486, 499, 499, 521, 521, 528, 528, 650, 650, 663, 663], "q = (0, 1/2, 1/2)": [84, 84, 89, 89, 98, 98, 98, 98, 108, 108, 123, 123, 184, 184, 187, 187, 232, 232, 252, 252, 259, 259, 270, 270, 285, 285, 296, 296, 328, 328, 346, 346, 347, 347, 353, 353, 389, 389, 389, 389, 421, 421, 425, 425, 460, 460, 471, 471, 479, 479, 486, 486, 528, 528, 551, 551, 652, 652, 662, 662], "q = (1/2, 1/2, 1/2)": [89, 89, 89, 89, 94, 94, 94, 94, 126, 126, 126, 126, 209, 209, 209, 209, 224, 224, 224, 224, 236, 236, 236, 236, 300, 300, 300, 300, 322, 322, 322, 322, 376, 376, 376, 376, 395, 395, 395, 395, 409, 409, 409, 409, 465, 465, 465, 465, 488, 488, 488, 488, 542, 542, 542, 542, 645, 645, 645, 645]}, "dispersion_cm-1": {"(ζ, 0, 0)": {"ζ = 0": [0, 0, 0, 88, 104, 114, 114, 116, 117, 129, 129, 139, 159, 163, 169, 191, 216, 217, 229, 243, 250, 251, 284, 291, 293, 297, 299, 299, 319, 331, 332, 341, 347, 358, 371, 374, 375, 379, 409, 411, 414, 443, 445, 448, 454, 465, 473, 473, 479, 483, 483, 494, 495, 525, 526, 547, 613, 656, 667, 676], "ζ = 1/4*": [49, 57, 86, 91, 98, 108, 108, 111, 113, 121, 128, 143, 153, 167, 188, 198, 216, 227, 233, 234, 260, 262, 274, 280, 283, 297, 300, 303, 313, 337, 341, 343, 347, 362, 362, 367, 380, 382, 387, 410, 419, 425, 440, 441, 460, 467, 473, 478, 484, 490, 491, 493, 499, 516, 535, 541, 625, 657, 665, 671], "ζ = 1/2": [82, 82, 86, 86, 98, 98, 106, 106, 120, 120, 132, 132, 164, 164, 217, 217, 218, 218, 247, 247, 253, 253, 268, 268, 293, 293, 303, 303, 314, 314, 340, 340, 360, 360, 363, 363, 382, 382, 405, 405, 416, 416, 424, 424, 471, 471, 473, 473, 486, 486, 499, 499, 521, 521, 528, 528, 650, 650, 663, 663]}, "(0, ζ, 0)": {"ζ = 0": [0, 0, 0, 88, 102, 114, 114, 116, 117, 129, 129, 159, 163, 169, 180, 192, 198, 216, 229, 241, 243, 251, 284, 287, 291, 297, 299, 318, 319, 331, 332, 339, 347, 355, 361, 371, 375, 379, 409, 414, 431, 443, 445, 448, 454, 454, 465, 473, 483, 483, 488, 494, 495, 525, 526, 550, 613, 647, 656, 667], "ζ = 1/4*": [38, 42, 61, 89, 92, 105, 111, 111, 121, 126, 135, 150, 162, 165, 185, 197, 202, 218, 237, 238, 245, 253, 275, 286, 289, 292, 309, 311, 322, 328, 333, 335, 348, 357, 361, 372, 375, 379, 397, 406, 431, 441, 444, 447, 457, 467, 471, 477, 480, 489, 490, 495, 496, 522, 522, 537, 622, 644, 658, 667], "ζ = 1/2": [71, 71, 78, 78, 86, 86, 111, 111, 129, 129, 138, 138, 159, 159, 191, 191, 219, 219, 230, 230, 261, 261, 273, 273, 296, 296, 302, 302, 325, 325, 330, 330, 361, 361, 361, 361, 382, 382, 391, 391, 435, 435, 446, 446, 465, 465, 474, 474, 491, 491, 497, 497, 510, 510, 518, 518, 636, 636, 664, 664]}, "(0, 0, ζ)": {"ζ = 0": [0, 0, 0, 88, 102, 114, 115, 116, 117, 129, 129, 139, 159, 163, 191, 198, 208, 216, 229, 241, 243, 251, 287, 291, 293, 297, 299, 315, 319, 331, 339, 341, 341, 347, 361, 371, 374, 375, 405, 409, 431, 443, 445, 448, 454, 465, 473, 479, 483, 483, 488, 494, 495, 506, 525, 550, 613, 656, 667, 671], "ζ = 1/4*": [51, 53, 92, 93, 96, 105, 106, 109, 109, 114, 121, 147, 155, 179, 199, 202, 206, 210, 220, 232, 247, 273, 280, 282, 288, 294, 299, 299, 337, 340, 340, 345, 345, 356, 357, 366, 369, 378, 388, 397, 418, 435, 435, 446, 449, 462, 472, 472, 480, 482, 487, 488, 520, 521, 534, 556, 629, 654, 666, 666], "ζ = 1/2": [82, 82, 85, 85, 90, 90, 97, 97, 116, 116, 143, 143, 166, 166, 192, 192, 227, 227, 234, 234, 252, 252, 278, 278, 280, 280, 308, 308, 326, 326, 337, 337, 354, 354, 366, 366, 371, 371, 407, 407, 411, 411, 426, 426, 457, 457, 471, 471, 478, 478, 486, 486, 532, 532, 551, 551, 654, 654, 656, 656]}}, "density_of_states": {"bin_width_cm-1": 40, "percent_of_modes": [0, 3, 12, 5, 5, 8, 7, 7, 9, 9, 7, 8, 7, 6, 0, 1, 6]}, "mean_frequency_cm-1": 328, "mean_frequency_by_element_cm-1": {"Sm": 132, "Sc": 303, "O": 402}, "debye_temperature_of_the_mean_frequency_K": 629, "widest_gap_cm-1": 45, "branch_groups": [{"branches": 56, "range_cm-1": [0, 568], "kinetic_energy_percent": {"O": 58, "Sm": 21, "Sc": 21}}, {"branches": 4, "range_cm-1": [613, 676], "kinetic_energy_percent": {"O": 92}}], "zero_point_energy_meV_per_atom": 61.0, "vibrational_free_energy_meV_per_atom": {"50 K": 61, "100 K": 59, "200 K": 50, "298 K": 33, "600 K": -57, "1000 K": -233}, "vibrational_entropy_J_per_K_mol_atoms": {"50 K": 1.4, "100 K": 5.0, "200 K": 13.2, "298 K": 20.4, "600 K": 35.7, "1000 K": 48.0}, "isochoric_heat_capacity_J_per_K_mol_atoms": {"50 K": 3.0, "100 K": 8.0, "200 K": 15.9, "298 K": 19.8, "600 K": 23.4, "1000 K": 24.4}, "isochoric_specific_heat_at_298_K_J_per_g_K": 0.408, "mean_on_site_force_constant_N_per_m": {"Sm": 216, "Sc": 274, "O": 171}, "rms_displacement_along_one_axis_at_298_K_Å": {"Sm": 0.069, "Sc": 0.062, "O": 0.08}, "rms_displacement_along_one_axis_at_0_K_Å": {"Sm": 0.032, "Sc": 0.039, "O": 0.056}, "rms_displacement_by_axis_at_298_K_Å": {"Sm": {"a": 0.064, "b": 0.074, "c": 0.07}, "Sc": {"a": 0.061, "b": 0.062, "c": 0.062}, "O": {"a": 0.077, "b": 0.085, "c": 0.079}}}, "measured": ["The measured highest Raman-active phonon that isn't an LO mode is 665 cm⁻¹, at room temperature, by Raman scattering, on a single crystal (Chaix-Pluchery and Kreisel, arXiv:1005.4291, 2010).", "A measured frequency includes anharmonicity, which a harmonic one leaves out, and a mode that the measurement doesn't see can lie higher.", "Measured: highest zone-centre phonon 665 cm⁻¹ (295 K, polarized Raman)."], "ground_state": {"method": "r²SCAN", "program": "our DFT code", "energy_above_hull_meV_per_atom": 0, "magnetic_order_without_4f_moments": "none"}, "notes_on_the_results": {"notes": ["The zone's boundary is listed only where a wave doubles the cell. The softest mode there has 75% of its kinetic energy on Sm and 17% on O, and moves the atoms mostly along b.", "The remaining notes are on the crystal's structure and ground state.", "Learned potentials relaxed some other structures of this formula and put them higher, and DFT didn't calculate them, so one may still be lower."]}, "run_times": {"this_property": ["Our DFT code, r²SCAN single point, 21 runs (20 atoms, 32 k-points): 17 to 26 s each on 4 vCPUs (AMD EPYC), summing to 7.6 min.", "Our DFT code, r²SCAN single point, 60 runs (40 atoms, 16 k-points): 13 to 35 s each on 16 vCPUs, summing to 16 min.", "Our DFT code, r²SCAN DFPT permittivity and Born charges with their ground state (20 atoms, 36 k-points, 144-point k-mesh for the field's response in a reduced basis): 9.2 min on 4 vCPUs (Intel Xeon Platinum 8488C).", "phonopy, phonon spectrum and thermal properties from given force constants (20 atoms): 4 s on 4 vCPUs (AMD EPYC).", "phonopy, phonon density of states from given force constants (20 atoms): 2 s on 4 vCPUs (AMD EPYC).", "phonopy, phonon dispersion from given force constants (20 atoms): 2 s on 4 vCPUs (AMD EPYC).", "Together these used 5.5 vCPU-hours."]}}